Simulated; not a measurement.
{"formula": "WCoP", "space_group": "P-62m", "property": "orbital make-up of the electronic states", "method": {"name": "r²SCAN, with Löwdin's projections of the states", "program": "our DFT code", "known_error": "In our tests on 61 crystals, our DFT code and VASP agreed within 0.05 eV on a centre and 1 point on a share nine times in ten, but another choice of orbitals often changes a share by 10 to 60% of itself, and typically moves a centre by 0.1 eV, or by 0.3 for an early metal's d and 0.7 for a metal's p."}, "notes": ["Our DFT code projects the states on free atoms' orbitals, made orthogonal by Löwdin's method, and our own script averages over energy, so counts and shares are approximate.", "A shell's centre is the mean energy of the middle 80% of its filled states, over all its element's atoms, and its marks are the means around their 10% and 90% points. Its count includes its share of the bonds, so a formally empty shell has one too.", "Energies are from the Fermi level, and states are counted down to −12 eV, or −17 for W 5d and P 3p. A shell may have gaps between its marks, so its centre is a mean and needn't be a level. Weight in a distant band can pull a mark far out, and the centre too.", "Densities of states are of both spins, and are converged to about 5%, except beside narrow peaks and in dips. Those at the Fermi level are averaged over about 0.1 eV, so beside a steep edge they take in its tail.", "The rest of the states lies in shells that aren't named, such as most elements' outer s, or in no orbital, as between the atoms. Most metals' empty p shells aren't projected on, so their neighbours' counts and shares take in part of that weight.", "These states are calculated without spin–orbit coupling, which would split W 5d.", "The remaining notes are on the crystal's structure and ground state.", "r²SCAN puts the magnetic metals Cr, Fe and Co too low in energy beside many of their compounds, so one that has been made can seem unstable, most of all where that element is among its competing phases."], "structure": {"cell": {"a": 5.749, "c": 3.773}, "sites": [["W", "3f", 0.4094, 0, 0], ["Co", "3g", 0.7407, 0, 0.5], ["P", "1a", 0, 0, 0], ["P", "2d", "1/3", "2/3", 0.5]], "relaxed_in": "r²SCAN", "starting_structure": "a calculated one from the Open Quantum Materials Database"}, "values": {"filled_shells": {"W 5d": {"electrons_per_atom": 5.3, "centre_eV": -3.38, "lower_mark_eV": -8.0, "upper_mark_eV": -0.5}, "Co 3d": {"electrons_per_atom": 7.9, "centre_eV": -2.3, "lower_mark_eV": -4.8, "upper_mark_eV": -0.6}, "P 3p": {"electrons_per_atom": 3.5, "centre_eV": -6.08, "lower_mark_eV": -8.2, "upper_mark_eV": -3.2}}, "states_at_the_fermi_level_per_eV_per_atom": 0.64, "mean_states_per_eV_per_atom_in_ranges_from_the_fermi_level": {"−1.5 to 0 eV": 0.8, "−0.3 to 0 eV": 0.7, "0 to 0.3 eV": 0.4, "0 to 1.5 eV": 0.52}, "shares_at_the_fermi_level_percent": {"Co 3d": 47, "W 5d": 45, "P 3p": 3, "the rest": 5}, "states_at_the_fermi_level_per_eV_per_atom_of_its_element": {"W 5d": 0.86, "Co 3d": 0.89, "P 3p": 0.049}}, "ground_state": {"method": "r²SCAN", "program": "our DFT code", "energy_above_hull_meV_per_atom": 9, "magnetic_order": "none"}, "notes_on_the_results": {"notes": ["Within 1.5 eV of the Fermi level the density of states, per eV and atom and averaged over about 0.1 eV, is highest (1.36) at −0.65 eV. It stays above half of that from −0.88 to −0.33 eV. Within 1.5 eV of the Fermi level it is lowest (0.31) at +0.60 eV."]}, "run_times": {"this_property": ["Our DFT code, r²SCAN single point with density of states (9 atoms, 490 k-points, 2,873-point k-mesh for the density of states): 52 s on 4 vCPUs (AMD EPYC)."]}}